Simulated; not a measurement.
{"formula": "Sr2PtCuIn4", "space_group": "Amm2", "property": "orbital make-up of the electronic states", "method": {"name": "r²SCAN, with Löwdin's projections of the states", "program": "our DFT code", "known_error": "In our tests on 61 crystals, our DFT code and VASP agreed within 0.05 eV on a centre and 1 point on a share nine times in ten, but another choice of orbitals often changes a share by 10 to 60% of itself, and typically moves a centre by 0.1 eV, or by 0.3 for an early metal's d and 0.7 for a metal's p."}, "notes": ["Our DFT code projects the states on free atoms' orbitals, made orthogonal by Löwdin's method, and our own script averages over energy, so counts and shares are approximate.", "A shell's centre is the mean energy of the middle 80% of its filled states, over all its element's atoms, and its marks are the means around their 10% and 90% points. Its count includes its share of the bonds, so a formally empty shell has one too.", "Energies are from the Fermi level, and states are counted down to −12 eV, or −17 for In 5s and In 5p. A shell may have gaps between its marks, so its centre is a mean and needn't be a level. Weight in a distant band can pull a mark far out, and the centre too.", "Densities of states are of both spins, and are converged to about 5%, except beside narrow peaks and in dips. Those at the Fermi level are averaged over about 0.1 eV, so beside a steep edge they take in its tail.", "The rest of the states lies in shells that aren't named, such as most elements' outer s, or in no orbital, as between the atoms. Most metals' empty p shells aren't projected on, so their neighbours' counts and shares take in part of that weight.", "The empty d shell of Sr is projected on for the shares, and not for the counts.", "The d shell of Sr is wide enough to take in part of the neighbours' states, so its weight at the Fermi level can be too high.", "These states are calculated without spin–orbit coupling, which would split In 5p and Pt 5d."], "values": {"filled_shells": {"Pt 5d": {"electrons_per_atom": 9.2, "centre_eV": -3.23, "lower_mark_eV": -4.4, "upper_mark_eV": -2.0}, "Cu 3d": {"electrons_per_atom": 9.7, "centre_eV": -3.17, "lower_mark_eV": -3.7, "upper_mark_eV": -2.7}, "In 5s": {"electrons_per_atom": 1.3, "centre_eV": -5.54, "lower_mark_eV": -8.1, "upper_mark_eV": -1.6}, "In 5p": {"electrons_per_atom": 2.4, "centre_eV": -2.58, "lower_mark_eV": -6.3, "upper_mark_eV": -0.4}}, "states_at_the_fermi_level_per_eV_per_atom": 0.4, "mean_states_per_eV_per_atom_in_ranges_from_the_fermi_level": {"−1.5 to 0 eV": 0.46, "−0.3 to 0 eV": 0.44, "0 to 0.3 eV": 0.36, "0 to 1.5 eV": 0.35}, "shares_at_the_fermi_level_percent": {"In 5p": 52, "Sr 4d": 23, "In 5s": 8, "Pt 5d": 6, "Cu 3d": 2, "the rest": 9}, "states_at_the_fermi_level_per_eV_per_atom_of_its_element": {"Sr 4d": 0.36, "Pt 5d": 0.19, "Cu 3d": 0.077, "In 5s": 0.067, "In 5p": 0.41}}, "structure": {"cell": {"a": 7.79, "b": 4.455, "c": 11.32}, "sites": [["Sr", "2a", 0, 0, 0], ["Sr", "2b", 0.5, 0, 0.1154], ["Pt", "2a", 0, 0, 0.2787], ["Cu", "2b", 0.5, 0, 0.8345], ["In", "4c", 0.1991, 0, 0.7148], ["In", "4c", 0.3079, 0, 0.4043]], "relaxed_in": "r²SCAN", "starting_structure": "a calculated one from the Open Quantum Materials Database"}, "ground_state": {"method": "r²SCAN", "program": "our DFT code", "energy_above_hull_meV_per_atom": 44, "magnetic_order": "none"}, "notes_on_the_results": {"notes": ["Within 1.5 eV of the Fermi level the density of states, per eV and atom and averaged over about 0.1 eV, is highest (0.58) at −1.10 eV. Within 1.5 eV of the Fermi level it is lowest (0.31) at the lower end of that range."]}, "run_times": {"this_property": ["Our DFT code, r²SCAN single point with density of states, 2 runs (8 atoms, 405 k-points, 2,304-point k-mesh for the density of states): 58 s each on 16 vCPUs (AMD EPYC).", "Of these, the runs added for the analysis of the shells (methods run: r²SCAN) used 15 vCPU-minutes.", "Of these, the runs added for the analysis of the Fermi level (methods run: r²SCAN) used 15 vCPU-minutes.", "A calculation may also rest on runs that weren't added for it."]}}